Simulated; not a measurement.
{"reaction": "HfCp2Cl2 + NH3 → HfCpCl2(NH2) + CpH", "what": "Exchange of Cp in dichlorobis(cyclopentadienyl)hafnium with NH3, in the gas", "ligands": {"Cp": "cyclopentadienyl", "NH2": "amido"}, "about": "Each species is calculated as one uncharged molecule in vacuum, in its lowest form found, whatever its form in a real solid, liquid or vapour. Molecules are chosen to fill series, and some have never been made.", "series": ["Exchange of Cp in MCp2Cl2 with NH3, in the gas", "Exchange of Cp in HfCp2Cl2 with a co-reactant, in the gas"], "method": {"program": "The DFT code, in Gaussian basis sets, with all electrons and scalar relativity (X2C).", "structures": "Shapes, conformers and spins were searched with the learned potential OrbMol-v2. The lowest few of each spin were then relaxed in PBE0-D3(BJ), which also gave the harmonic vibrations. That used x2c-TZVPPall on C and H, and the energies' basis on other atoms.", "energies": "Single points on those structures, each with a search for lower electronic states, in x2c-TZVPPall (quadruple zeta from K on) with added diffuse functions, and with no counterpoise correction. Open shells are unrestricted, and so is a singlet where that lowers it. Each species has the spin that is lowest in ωB97M-V, which is the main method. ωB97M(2) is a double hybrid.", "CCSD(T)": "On restricted Hartree–Fock orbitals, in x2c-TZVPPall, plus MP2's change on going to x2c-QZVPPall with added diffuse functions. Hf to Hg instead have cc-pwCVTZ-PP and cc-pwCVQZ-PP, with core potentials. The valence is correlated, with any shells just under it, and the rest is frozen. It isn't extrapolated to a complete basis.", "thermal_terms": "An ideal gas at 1 bar, of rigid rotors with PBE0-D3(BJ)'s unscaled harmonic vibrations. The entropy of modes under about 100 cm⁻¹ is damped by Grimme's formula. Only one conformer counts, so entropies and free energies of floppy molecules are rough. All the methods share these terms, and the spin–orbit shift.", "charges_and_bond_orders": "Intrinsic charges and spin populations come from the DFT code's own form of intrinsic atomic orbitals, and bond orders are Wiberg–Mayer indices in similar orbitals.", "spin_orbit_coupling": "Its shift is that of self-consistent two-component PBE0, in a triple-zeta basis with spin–orbit core potentials on heavy atoms. A light degenerate radical has its first-order lowering instead, and a free F, Cl or Br atom has its hydride's shift plus that lowering (an atom's from the DFT code's built-in PBE atom)."}, "check_against_measurements": "This reaction counts as unchecked, as the check had too few cases like it. On 30 measured exchange enthalpies (nearly all the mean, per ligand, of replacing all of a centre's halides, methyls or hydrides with HF or water), ωB97M-V is off by a mean of 5 kJ/mol (11%), and passes the marks that were set beforehand.", "check_of_the_search": "Of 139 random reactions that were searched again, with 2.5 times the effort and other random starts, 0 of 263 species and 2 of 32 saddles came out over 4 kJ/mol lower. The largest fall in a barrier was 41 kJ/mol (13%). The reaction enthalpies moved by a mean of 0.1 kJ/mol (0.04%). That leaves out 1 whose repeat hadn't ended.", "products_less_reactants": {"enthalpy_at_298_K_kJ_per_mol": {"ωB97M-V": 69.5, "PBE0-D3(BJ)": 66.9, "r²SCAN-D4": 56.5, "ωB97M(2)": 80.2, "CCSD(T)": 66.1}, "agreement": "The 5 values agree on its sign. They span 24 kJ/mol, or 34% of ωB97M-V's.", "its_parts_kJ_per_mol": {"ωB97M-V electronic energy": 76.9, "spin–orbit shift": -0.5, "PBE0-D3(BJ) zero-point energy": -4.9, "heating to 298 K": -2.1}, "PBE0-D3(BJ)_entropy_at_298_K_J_per_mol_K": 42, "ωB97M-V_Gibbs_energy_at_1_bar_kJ_per_mol": {"298 K": 57, "500 K": 48, "700 K": 39}, "D3(BJ)_dispersion's_part_of_PBE0's_value_kJ_per_mol": 16.3}, "barrier": {"path": "One step, in the reactant's spin, in which one molecule of the co-reactant binds to the centre, and passes a hydrogen to the leaving ligand's donor atom. No other mechanism was searched, and one may be faster. Any complex of the two reactants isn't calculated here. Where a Lewis acid meets a base such as NH3 or H2O, the barrier from their complex can be higher by 100 kJ/mol or more.", "search": "It's the lowest found in 24 tries with the learned potential OrbMol-v2, refined in PBE0-D3(BJ). Only the potential's own saddle, which lies close by, was followed downhill to both sides.", "check_against_measurements": "This kind of step is unchecked, as the check had no such case. A check on 9 measured activation energies (of β-hydride elimination from alkyls of B, Al and Ga, and of the decay of SiH4, Si2H6 and GeH4) missed its marks, as only 5 gave a saddle in PBE0. With ωB97M-V added for such saddles, 9 of the same cases give one, and ωB97M-V is off by a mean of 10 kJ/mol (6.3%), and most on Si2H6, whose saddle lies under its products. Its changes between like molecules are 83% off, and too few are clear for a verdict.", "from_the_separate_reactants_to_the_saddle_without_tunnelling": {"enthalpy_at_298_K_kJ_per_mol": {"ωB97M-V": 131.1, "PBE0-D3(BJ)": 116.2, "r²SCAN-D4": 106.6, "ωB97M(2)": 140.2, "CCSD(T)": 133.0}, "agreement": "The 5 values agree on its sign. They span 34 kJ/mol, or 26% of ωB97M-V's.", "its_parts_kJ_per_mol": {"ωB97M-V electronic energy": 143.9, "spin–orbit shift": -0.3, "PBE0-D3(BJ) zero-point energy": -8.7, "heating to 298 K": -3.8}, "PBE0-D3(BJ)_entropy_at_298_K_J_per_mol_K": -145, "ωB97M-V_Gibbs_energy_at_1_bar_kJ_per_mol": {"298 K": 174, "500 K": 205, "700 K": 235}, "D3(BJ)_dispersion's_part_of_PBE0's_value_kJ_per_mol": -12.7}, "saddle_in_PBE0-D3(BJ)": {"imaginary_wavenumber_cm⁻¹": 862, "breaking": [{"bond": "N–H", "length_Å": 1.511, "order": 0.3}, {"bond": "Hf–C", "length_Å": 3.8, "order": 0.03}], "forming": [{"bond": "C–H", "length_Å": 1.275, "order": 0.51}, {"bond": "Hf–N", "length_Å": 2.128, "order": 0.75}], "moving_hydrogen's_intrinsic_charge_e": 0.27, "centre's_intrinsic_charge_e": 1.33, "atoms_Å": "Hf 0.000 0.000 0.000; C -2.387 -0.113 -0.678; C -2.076 -1.383 -0.153; C -1.128 -1.992 -1.004; C -0.853 -1.097 -2.056; C -1.626 0.068 -1.853; H -3.053 0.610 -0.237; H -2.483 -1.810 0.750; H -0.677 -2.959 -0.852; H -0.145 -1.250 -2.856; H -1.610 0.951 -2.470; C 2.097 -2.025 2.437; C 1.103 -1.034 2.757; C -0.132 -1.549 2.416; C 0.039 -2.929 2.037; C 1.364 -3.237 2.108; H 3.099 -2.018 2.849; H 1.298 -0.032 3.111; H -1.076 -1.046 2.576; H -0.756 -3.599 1.740; H 1.818 -4.182 1.846; Cl 1.090 1.691 -1.268; Cl -0.719 1.579 1.649; N 1.775 -1.162 -0.161; H 2.150 -1.632 1.225; H 2.588 -0.622 -0.437; H 1.780 -2.004 -0.719"}}, "rates": {"method": "Transition-state theory for this one path, with no tunnelling or recrossing, for a free precursor molecule in 100 Pa of the co-reactant. It's capped where the step or its reverse would outrun the collisions of hard spheres 5 Å across. Where the two bind by over about 90 kJ/mol, most of the precursor can be held as their complex, and reacts more slowly than this. It's the forward rate alone, in the high-pressure limit, so a small molecule at a reactor's pressure can be far slower, and a surface far faster. The rates aren't checked against measurements, and an error of 10 kJ/mol changes one 8-fold at 300 °C. The methods share their entropies, whose error can be tenfold too, and isn't in the spread.", "200 °C": {"log10_of_the_rate_per_s": {"ωB97M-V": -12.2, "PBE0-D3(BJ)": -10.5, "r²SCAN-D4": -9.5, "ωB97M(2)": -13.2, "CCSD(T)": -12.4}, "spread_across_methods_in_powers_of_ten": 3.7, "in_ωB97M-V": {"set_by": "the saddle", "ΔH_kJ_per_mol": 132, "log10_of_the_prefactor_of_exp(−ΔH/RT)_per_s": 2.4}}, "300 °C": {"log10_of_the_rate_per_s": {"ωB97M-V": -9.6, "PBE0-D3(BJ)": -8.2, "r²SCAN-D4": -7.4, "ωB97M(2)": -10.4, "CCSD(T)": -9.8}, "spread_across_methods_in_powers_of_ten": 3.1, "in_ωB97M-V": {"set_by": "the saddle", "ΔH_kJ_per_mol": 133, "log10_of_the_prefactor_of_exp(−ΔH/RT)_per_s": 2.5}}, "400 °C": {"log10_of_the_rate_per_s": {"ωB97M-V": -7.8, "PBE0-D3(BJ)": -6.6, "r²SCAN-D4": -5.9, "ωB97M(2)": -8.5, "CCSD(T)": -7.9}, "spread_across_methods_in_powers_of_ten": 2.6, "in_ωB97M-V": {"set_by": "the saddle", "ΔH_kJ_per_mol": 134, "log10_of_the_prefactor_of_exp(−ΔH/RT)_per_s": 2.7}}}, "species": [{"species": "HfCp2Cl2", "name": "dichlorobis(cyclopentadienyl)hafnium", "formula": "C10H10Cl2Hf", "spin": "singlet", "starts_relaxed": {"by the learned potential": 32, "by DFT, until clearly higher": 1}, "in_PBE0-D3(BJ)": {"bonds_to_the_centre": [{"ligand": "Cp", "count": 2, "binds": "by 5 of its 5 possible donor atoms", "distances_Å": {"Hf–C": [2.48, 2.489, 2.502, 2.516, 2.519]}, "sum_of_those_bonds'_orders": 1.29, "ligand's_intrinsic_charge_e": -0.21}, {"ligand": "Cl", "count": 2, "distances_Å": {"Hf–Cl": 2.398}, "bond_order": 0.89, "relaxed_force_constant_N_per_m": 180, "ligand's_intrinsic_charge_e": -0.4}], "angles_degrees": {"Cl–Hf–Cl": [99], "Cl–Hf–Cp": [105, 106, 107], "Cp–Hf–Cp": [129]}, "centre's_charge_e": {"intrinsic": 1.22, "Bader": 2.26}, "dipole_moment_D": 4.44, "highest_filled_level_eV": -6.93, "orbital_gap_eV": 5.45, "zero_point_energy_kJ_per_mol": 452.5, "entropy_at_298_K_J_per_mol_K": 475, "strongest_harmonic_infrared_bands_[cm⁻¹,km/mol]": [[326, 41], [336, 34], [834, 283], [841, 58], [1042, 28]], "atoms_Å": "Hf 0.000 0.000 0.000; C -2.321 0.291 -0.889; C -2.117 -1.090 -0.726; C -1.111 -1.494 -1.638; C -0.727 -0.360 -2.385; C -1.455 0.743 -1.913; H -2.993 0.908 -0.315; H -2.633 -1.728 -0.026; H -0.726 -2.494 -1.762; H 0.038 -0.335 -3.143; H -1.348 1.764 -2.242; C 1.549 -0.573 1.898; C 0.324 -0.222 2.487; C -0.644 -1.168 2.089; C 0.004 -2.135 1.281; C 1.353 -1.761 1.155; H 2.470 -0.016 1.963; H 0.140 0.653 3.088; H -1.684 -1.169 2.377; H -0.457 -3.001 0.835; H 2.103 -2.269 0.570; Cl 2.063 0.312 -1.183; Cl -0.362 2.255 0.732"}}, {"species": "NH3", "name": "ammonia", "formula": "H3N", "smiles": "N", "spin": "singlet"}, {"species": "HfCpCl2(NH2)", "name": "amidodichloro(cyclopentadienyl)hafnium", "formula": "C5H7Cl2HfN", "spin": "singlet", "starts_relaxed": {"by the learned potential": 32, "by DFT, until clearly higher": 3}, "in_PBE0-D3(BJ)": {"bonds_to_the_centre": [{"ligand": "Cp", "count": 1, "binds": "by 5 of its 5 possible donor atoms", "distances_Å": {"Hf–C": [2.466, 2.481, 2.482, 2.494, 2.494]}, "sum_of_those_bonds'_orders": 1.23, "ligand's_intrinsic_charge_e": -0.25}, {"ligand": "Cl", "count": 2, "distances_Å": {"Hf–Cl": 2.358}, "bond_order": 0.95, "relaxed_force_constant_N_per_m": 213, "ligand's_intrinsic_charge_e": -0.38}, {"ligand": "NH2", "count": 1, "distances_Å": {"Hf–N": 2.004}, "bond_order": 1.12, "relaxed_force_constant_N_per_m": 342, "ligand's_intrinsic_charge_e": -0.27}], "angles_degrees": {"Cl–Hf–Cl": [104], "Cl–Hf–Cp": [116], "Cl–Hf–N": [105], "Cp–Hf–N": [108]}, "centre's_charge_e": {"intrinsic": 1.29, "Bader": 2.38}, "dipole_moment_D": 3.92, "highest_filled_level_eV": -7.56, "orbital_gap_eV": 6.48, "zero_point_energy_kJ_per_mol": 294.5, "entropy_at_298_K_J_per_mol_K": 437, "strongest_harmonic_infrared_bands_[cm⁻¹,km/mol]": [[355, 96], [488, 144], [649, 51], [833, 133], [1554, 60]], "atoms_Å": "Hf 0.000 0.000 0.000; C -0.960 0.149 -2.267; C -1.010 1.457 -1.736; C -1.917 1.453 -0.657; C -2.434 0.144 -0.524; C -1.846 -0.660 -1.521; H -0.334 -0.180 -3.082; H -0.428 2.300 -2.074; H -2.158 2.298 -0.030; H -3.139 -0.189 0.222; H -2.012 -1.716 -1.667; Cl 0.668 -2.262 0.021; Cl 2.015 1.186 -0.309; N -0.572 0.405 1.877; H 0.066 0.230 2.644; H -1.430 0.775 2.252"}}, {"species": "CpH", "name": "cyclopentadiene", "formula": "C5H6", "smiles": "C1=CCC=C1", "spin": "singlet"}], "run_times": ["search over shapes, conformers and spins, with the learned potential OrbMol-v2, 4 runs (4 to 23 atoms): 11 to 113 s each on 4 vCPUs (AMD EPYC, Intel Xeon).", "PBE0-D3(BJ) relaxations and vibrations, in the DFT code (23 atoms): 223 s on 16 vCPUs (AMD EPYC).", "single points in four functionals, with PBE0's charges and bond orders, in the DFT code, 2 runs (23 to 27 atoms): 106 to 128 s each on 16 vCPUs (AMD EPYC).", "PBE0-D3(BJ) relaxations and vibrations, in the DFT code, 2 runs (4 to 11 atoms): 7 to 23 s each on 4 vCPUs (AMD EPYC).", "single points in four functionals, with PBE0's charges and bond orders, in the DFT code, 2 runs (4 to 11 atoms): 15 to 40 s each on 4 vCPUs (AMD EPYC).", "PBE0-D3(BJ) relaxations and vibrations, in the DFT code (16 atoms): 430 s on 8 vCPUs (AMD EPYC).", "single points in four functionals, with PBE0's charges and bond orders, in the DFT code (16 atoms): 120 s on 8 vCPUs (AMD EPYC).", "PBE0 single points without and with spin–orbit coupling, in the DFT code, 2 runs (16 to 23 atoms): 12 to 17 s each on 8 vCPUs (AMD EPYC).", "CCSD(T) in a triple-zeta basis, and MP2 in a quadruple-zeta one, in the DFT code, 2 runs (23 to 27 atoms): 49 to 82 s each on one H200.", "PBE0 single points without and with spin–orbit coupling, in the DFT code, 2 runs (4 to 11 atoms): 3 to 6 s each on 4 vCPUs (AMD EPYC).", "CCSD(T) in a triple-zeta basis, and MP2 in a quadruple-zeta one, in the DFT code (4 atoms): 3 s on 4 vCPUs (AMD EPYC).", "CCSD(T) in a triple-zeta basis, and MP2 in a quadruple-zeta one, in the DFT code (16 atoms): 231 s on 32 vCPUs (AMD EPYC).", "CCSD(T) in a triple-zeta basis, and MP2 in a quadruple-zeta one, in the DFT code (11 atoms): 24 s on 8 vCPUs (AMD EPYC).", "search for the saddle point, with the learned potential OrbMol-v2 (27 atoms): 790 s on 4 vCPUs (AMD EPYC).", "PBE0-D3(BJ) saddle search and vibrations, in the DFT code (27 atoms): 356 s on 16 vCPUs (AMD EPYC).", "PBE0 single points without and with spin–orbit coupling, in the DFT code (27 atoms): 21 s on 16 vCPUs (AMD EPYC)."]}